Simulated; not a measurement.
{"formula": "K2CdO2", "space_group": "Pbcn", "property": "point defect", "of": {"defect": "interstitial O"}, "method": {"name": "r²SCAN supercell at one k-point, searched from several starting structures in PBEsol, relaxed in VASP, given its energies by single points in our DFT code, corrected for its size, and set against HSE06's band edges", "program": "VASP 6.6.1 for the supercells' structures, with our DFT code for their energies, our DFT code for the band edges and the permittivity, and pydefect 0.10.1 for the correction", "known_error": "This sort of defect wasn't checked systematically, but donors' levels deeper than 0.1 eV were 0.4 eV from measured ones on average, and anion vacancies' 0.6 eV; formation energies were 0.5 eV off for Schottky and Frenkel pairs, nearly all in halides, and a like calculation of neutral oxygen vacancies was 0.8 eV off. All those tests but the oxygen vacancies' had VASP's energies for the supercells, and not our DFT code's. The cells weren't relaxed again in our DFT code, which would usually change the energies only slightly. A capture's relaxation and emission peak are more sensitive to that."}, "notes": ["Charges from +2 to −2 were calculated, in a supercell of 80 atoms whose images lie 12.3 Å apart. There, at one mean-value k-point, away from Γ, VASP relaxed 15 defect structures with PBEsol, and then, with r²SCAN, the best at each charge that the defect held. A relaxation stops, often at its first step in the second functional, once it is predicted to gain under 4 meV more in the first or 8 meV in the second, and that gain is counted. One that runs out of steps may have up to 50 meV left. The size correction (after Kumagai and Oba) uses a static permittivity of 8.4 to 11.5 by axis.", "O₂ is taken as no richer than at 1000 K and 1 bar, and all else is at 0 K.", "The remaining notes are on the crystal's structure and ground state.", "The gap of an oxide of Zn, Cd, In or tetravalent Sn in r²SCAN is often half the real one."], "caution": "Some of these results are doubtful; see the notes after them.", "structure": {"cell": {"a": 9.974, "b": 6.173, "c": 6.196}, "sites": [["K", "8d", 0.1554, 0.102, 0.1087], ["Cd", "4c", 0, 0.5388, 0.25], ["O", "8d", 0.0992, 0.3003, 0.4794]], "relaxed_in": "r²SCAN", "starting_structure": "a measured one from the Crystallography Open Database"}, "values": {"host_band_gap_eV": 2.73, "stable_charges": [0, -1, -2], "transition_levels": [{"charges": "0/-1", "above_valence_band_eV": 2.31, "below_conduction_band_eV": 0.42}, {"charges": "-1/-2", "above_valence_band_eV": 2.4, "below_conduction_band_eV": 0.33}], "formation_energy_with_fermi_level_at_valence_band_top_eV": {"0": 1.02, "-1": 3.34, "-2": 5.74}, "formation_energy_with_fermi_level_in_mid_gap_eV": 1.02, "growth_for_these_energies": {"favours_the_defect": "most", "chemical_potentials_from_elements_at_0_K_eV": {"O": -1.1}, "in_equilibrium_with": ["O₂ gas at 1000 K and 1 bar"]}, "opposite_growth": {"chemical_potentials_from_elements_at_0_K_eV": {"O": -2.73}, "in_equilibrium_with": ["solid K₆CdO₄ from the Materials Project", "solid KCd₁₃ from the Materials Project"], "adds_to_formation_energy_eV": 1.63}, "unpaired_electrons": {"0": 0, "-1": 1, "-2": 0}, "capture_of_a_carrier": {"charge_before": -1, "captures": "hole", "zero_phonon_line_eV": 2.31, "relaxation_energy_eV": null, "mean_phonon_energy_meV": null, "huang_rhys_factor": null, "classical_barrier_to_nonradiative_capture_eV": null, "emission_peak_if_radiative_eV": null, "emission_width_at_300_K_eV": null}}, "ground_state": {"method": "r²SCAN", "program": "our DFT code", "energy_above_hull_meV_per_atom": 0, "magnetic_order": "none"}, "notes_on_the_results": {"notes": ["Aligned by the mean electrostatic potential, HSE06's valence-band top lies 0.67 eV below r²SCAN's, and its conduction-band bottom 0.25 eV above r²SCAN's, whose gap is 1.81 eV with the supercell's settings. Unless it is said below, a deep level stays put while those edges move, so its depth changes by that edge's shift.", "The formation energies and levels are from single points in our DFT code with r²SCAN, at the same k-point, on the structures that VASP relaxed: the perfect cell's and the defect's at charges of 0, −1 and −2. The elements' energies are our DFT code's too, as the chemical potentials are. The structures, the spins, the orbitals that decide which states count and the relaxation that follows a capture are VASP's. So are r²SCAN's own gap and band edges above, and the energy by which the perfect crystal traps a carrier, which therefore compares only roughly with the energies here.", "At a charge of −2, it has 2 Cd at 2.12 to 2.40 Å and 4 K at 2.44 to 2.69 Å, and one O atom has moved 1.5 Å away from it. At a charge of −1, with one unpaired electron and 91% of the atoms' spin on two O, it has 2 Cd at 2.17 to 2.43 Å, 1 O at 2.40 Å and 4 K at 2.47 to 2.74 Å, and one O atom has moved 1.2 Å away from it. At a charge of 0, it has 1 O at 1.51 Å.", "From its element at 0 K, whatever else that would form, it costs 1.10 eV less.", "At a charge of −1 the defect can capture a hole from the valence-band top, which frees 2.31 eV. The energy that the atoms then give to phonons is uncertain, since before they move the captured carrier may lie partly in a band, so it isn't given, and nor is what follows from it. Any error in HSE06's gap passes into these energies. The hole is taken from its band's edge, though by this method it first traps itself in this crystal, by 0.46 eV, which would lower the zero-phonon line by as much.", "The charge −1 is stable by only 0.04 eV, which is within this method's error, so it may not be stable at all. Each charge's spin was chosen at a k-point that splits degenerate levels, and in PBEsol unless another came close there, so a higher one may be the true one. Only its likeliest places were calculated, so a lower one may have been missed. Only the nearest neighbours are listed, so longer bonds may be left out. HSE06 often makes so wide a gap too narrow, by a few tenths of an eV or, in the widest, by over 2 eV, so levels may lie further from one edge or both than is given, and one just inside the true gap may be missed. The edges' error also passes into the formation energies of charged states, and of those with a shallow or localised carrier.", "The remaining notes are on the crystal's structure and ground state.", "Learned potentials relaxed some other structures of this formula and put them higher, and DFT didn't calculate them, so one may still be lower."]}, "run_times": {"this_property": ["Our DFT code, r²SCAN single point (20 atoms, 24 k-points): 21 s on 4 vCPUs (Intel Xeon).", "Our DFT code, HSE06 single point (20 atoms, 24 k-points): 69 s on 16 vCPUs (AMD EPYC).", "Our DFT code, r²SCAN single point with band energies (20 atoms, 75 k-points, bands at 4 k-points): 37 s on 4 vCPUs (Intel Xeon).", "Our DFT code, r²SCAN DFPT Γ-point phonons, permittivity and Born charges with their ground state (20 atoms, 36 k-points, further k-points of its own for the field's response): 97 s on 16 vCPUs (AMD EPYC).", "pydefect, finite-size charge corrections, 13 runs: 2 to 3 s each on 4 vCPUs, summing to 28 s.", "Our DFT code, r²SCAN single point, 4 runs (1 k-point): from 44 s (80 atoms) to 4.9 min (81 atoms, spin-polarised, charged cell) on 4 vCPUs (Intel Xeon), summing to 9.3 min.", "Its runs, timed or not, include those on the perfect crystal, and any on an element, but not those behind its hull of competing phases."]}}